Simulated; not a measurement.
{"formula": "PbFeGe3O7(OH)2·H2O", "space_group": "P2_1/m", "property": "lattice thermal conductivity", "of": {"temperature_K": 600}, "method": {"name": "the phonons' Boltzmann equation with three-phonon, four-phonon and isotope scattering but none by spins, and wave-like tunnelling between branches, on forces from r²SCAN+U", "program": "The DFT code, phono3py 4.13 and FourPhonon 1.3, with our own scripts for the force constants", "known_error": "In our tests near 300 K, some in PBEsol, crystals that were too anharmonic for this method or had imaginary modes came out at 0.3 to 4 times the measured value."}, "notes": ["The forces are those of the antiferromagnetic state that was calculated, at 0 K. Heat that the spins carry is left out, and so is their scattering of phonons. That scattering would lower the lattice's part, above all where the spins are disordered. In our test at 300 K, MnF₂, MnO and MnTe, and NiO and Fe₂O₃ with a U, came out at 0.7 to 1.4 times their measured conductivities, but Cr₂O₃ at 3.4 times.", "An element's sites are numbered in the order in which the structure lists them.", "Wavevectors q are in the reciprocal axes of the conventional cell.", "The vibrations are calculated without spin–orbit coupling, which can shift them with such heavy atoms.", "The remaining notes are on the crystal's structure and ground state.", "In our tests on oxides, the gap in r²SCAN with a U missed measured ones by 0.5 eV on average, and was about as often too wide as too narrow.", "With spin–orbit coupling a gap in r²SCAN+U is usually too narrow, so it needn't be nearer the real one than the gap without.", "r²SCAN+U can choose the wrong magnetic order, or give one to a crystal that really has none."], "caution": "Some of these results are doubtful; see the notes after them.", "values": {"conductivity_W_per_m_K": null}, "structure": {"cell": {"a": 5.414, "b": 13.59, "c": 5.91, "beta": 111.95}, "sites": [["Pb", "2e", 0.3234, 0.25, 0.149], ["Fe", "2a", 0, 0, 0], ["Ge", "2d", 0.5, 0, 0.5], ["Ge", "4f", 0.0023, 0.629, 0.4639], ["O", "2e", 0.0735, 0.25, 0.4739], ["O", "2e", 0.6834, 0.25, 0.9559], ["O", "4f", 0.1387, 0.1129, 0.8514], ["O", "4f", 0.1596, 0.0616, 0.3749], ["O", "4f", 0.3469, 0.6111, 0.5999], ["O", "4f", 0.3965, 0.5565, 0.1893], ["H", "4f", 0.3457, 0.6906, 0.1447], ["H", "4f", 0.4552, 0.0601, 0.867]], "relaxed_in": "r²SCAN+U (U = 2.5 eV on Fe)", "starting_structure": "a measured one from the Crystallography Open Database"}, "ground_state": {"method": "r²SCAN+U", "program": "dft", "energy_above_hull_meV_per_atom": 0, "magnetic_order": "antiferromagnetic"}, "notes_on_the_results": {"notes": ["The conductivity isn't settled, since the calculation gives its phonons a mean width of 21.4% of their frequencies, counting none as over 100%, which is too wide for the method, whose limit is 8%. That width may be the method's error, since the crystal has stiff bonds, with phonons up to 3519 cm⁻¹, and where such bonds swing, as in a molecular ion, this method can overstate four-phonon scattering. Without four-phonon scattering, whose calculated rates are unsure once they are so high, the mean width would be 5.3%. The fitted force constants give no imaginary phonon.", "The solution itself came to 1.60 W/(m K), as a mean over directions. That and the figures below may be far off, and count as no values. In our tests, crystals that were too anharmonic mostly came out at 0.4 to 0.9 times their measured conductivities, but CuI at 4 times. The force constants were fitted to the forces in 36 randomly displaced supercells, with Born charges found by perturbation theory with PBEsol+U, on the crystal as relaxed in that, with a U of 3.5 eV on Fe.", "By direction, the solution came to 1.66 W/(m K) along a, 1.84 along b and 1.36 along c, and its principal values are 1.29, 1.66 and 1.84. The lowest lies 5° from the normal to a and b.", "The heat capacity is 3.22 MJ/(m³ K). In displacements as large as classical thermal motion's, the cubic forces are 22% of the harmonic ones. The strongest bonds set that figure, which says little of a loosely held atom. Over all the modes, most of which carry little heat, the phonons' widths are on average 21.4% of their frequencies, and would be 5.3% without four-phonon scattering. Four-phonon collisions make 29% of the scattering of those that carry the heat.", "Half of the heat is carried by phonons below 42 cm⁻¹, and nine tenths below 182, in a spectrum that reaches 3519 and whose widest gap runs from 1545 to 3401. Half is carried by free paths of over 11 nm, in modes that hold 0.30% of the heat capacity. Half is carried by phonons that are faster than 2.4 km/s, and half by those that live longer than 4.2 ps. These medians follow whichever modes still carry the heat, so more scattering can raise them.", "By frequency, in steps of 50 cm⁻¹ from zero, the shares of the heat are 60, 18, 10, 3, 2, 2 and 2%, with 4% above 350. By branch, counted from the lowest at each wavevector, the first 6 carry 29, 22, 8, 2, 5 and 1%, and the other 108 together 33%.", "These are the 8 modes with the largest shares of the heat on this mesh of 147 wavevectors, each with its number of equivalent wavevectors, its frequency, speed and lifetime, and their joint share: branch 1 at q = (0, 1/3, 0), ×2, 23 cm⁻¹, 2.8 km/s, 19 ps, 5.9%; branch 2 at q = (0, 1/3, 0), ×2, 24 cm⁻¹, 2.8 km/s, 15 ps, 4.7%; branch 1 at q = (0, 1/3, 1/7), ×4, 31 cm⁻¹, 2.5 km/s, 11 ps, 4.6%; branch 1 at q = (1/7, 0, 0), ×2, 28 cm⁻¹, 2.7 km/s, 14 ps, 4.3%; branch 3 at q = (0, 0, 1/7), ×2, 42 cm⁻¹, 4.4 km/s, 5.8 ps, 4.2%; branch 2 at q = (1/7, 0, −1/7), ×2, 29 cm⁻¹, 2.7 km/s, 14 ps, 4.1%; branch 2 at q = (0, 0, 1/7), ×2, 24 cm⁻¹, 2.7 km/s, 12 ps, 3.2%; branch 1 at q = (0, 0, 1/7), ×2, 23 cm⁻¹, 2.4 km/s, 14 ps, 3.1%. The modes nearest Γ also stand for the longer waves that the mesh misses, so their shares, and those of the lowest frequencies, depend on the mesh. The four-phonon rates are sampled at random, so the lifetime and share of a mode that is scattered mostly that way can be far off.", "It would be 23% higher without four-phonon scattering, the same with one isotope of each element, and the same by relaxation times, which treat every collision as resisting the flow. Tunnelling between modes gives 59% of it, or 0.94 W/(m K), which is left out of the shares of the heat above. Our own correction for the longest sound waves, which phono3py's mesh samples poorly, gives 9% of the conductivity. In grains of 100 nm, whose walls scatter every phonon, it is 1.49 W/(m K), or 93% as much. That includes 0.94 W/(m K) of tunnelling, which was calculated again with the walls' scattering added to the modes' widths. Of the heat in those grains, tunnelling aside, half is carried below 48 cm⁻¹ and nine tenths below 214, and the lowest three branches carry 53%. With tunnelling, the conductivity within such a grain is 1.56 W/(m K) along a, 1.71 along b and 1.27 along c. Tunnelling isn't calculated again for the mean values without four-phonon scattering and with one isotope of each element, but is held at 0.94 W/(m K).", "By the fitted force constants, the lowest optical mode at Γ is 54 cm⁻¹, moving the atoms mostly along a, with 96% of its kinetic energy on Pb; and the lowest mode of the waves that double the cell, at q = (0, 1/2, 0), is 34 cm⁻¹, moving the atoms mostly along c, with 39% of its kinetic energy on Pb, 30% on Ge (19% on Ge2 and 11% on Ge1) and 23% on O. Under 40 cm⁻¹ the fit can be off by tens of cm⁻¹, and can hide a weak instability. A mode can be low because its atoms are heavy, so these shares needn't show which atom is held most loosely.", "At 600 K its phonons are strongly damped. Heat then also shifts their frequencies, which is left out, and can change the value by a third or more. The widths and the four-phonon share may be too high, and the conductivity too low, since the crystal has stiff bonds, with phonons up to 3519 cm⁻¹, and where such bonds swing, as in a molecular ion, this method can overstate four-phonon scattering. Hydrogen's zero-point motion is large, and its effect on the force constants is left out. In our test, r²SCAN gave LiH 1.5 times its measured conductivity, and NaH 3 times a pressed pellet's.", "A separate calculation of its harmonic spectrum, by frozen waves, found no imaginary mode at its own wavevectors.", "The remaining notes are on the crystal's structure and ground state.", "The ground state's band edges weren't searched for again with spin–orbit coupling, so its gap with that may be too wide."]}, "run_times": {"this_property": ["Drawing of randomly displaced supercells: 9 s on 4 vCPUs (AMD EPYC).", "r²SCAN+U single point, 40 runs (spin-polarised): from 57 s (228 atoms, 1 k-point) to 9.6 min (380 atoms, 2 k-points) on 16 vCPUs (Intel Xeon), summing to 2.7 h.", "PBEsol+U single point, 3 runs (76 atoms, spin-polarised): from 18 s (12 k-points) to 41 s (63 k-points) on 16 vCPUs (Intel Xeon), summing to 83 s.", "PBEsol+U search for the lowest filling of the orbitals (76 atoms, 4 k-points, spin-polarised, light settings): 2.5 min on 16 vCPUs (Intel Xeon).", "PBEsol+U relaxation (76 atoms, 12 k-points, spin-polarised, 9 steps): 52 s on 16 vCPUs (Intel Xeon).", "PBEsol+U single point with band energies, 2 runs (76 atoms, 63 k-points, spin-polarised): 75 s (bands at 17 k-points) and 77 s (bands at 29 k-points) on 16 vCPUs (Intel Xeon).", "PBEsol+U DFPT permittivity and Born charges with their ground state (76 atoms, 20 k-points, further k-points of its own for the field's response, spin-polarised): 12 min on 16 vCPUs (Intel Xeon).", "phono3py and FourPhonon, phonon Boltzmann transport with three-phonon scattering and randomly sampled four-phonon processes, after a fit of force constants to given forces (38 atoms, 147 three-phonon q-points): 13 min on 16 vCPUs (AMD EPYC).", "Together these used 52 vCPU-hours."]}}